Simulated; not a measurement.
{"series": "Exchange of hydroxide, oxide or water for HF, to give Mo(VI) with 4 × fluoride, at a net charge of q", "what_changes": "the net charge q, by protons", "about": "These values are gathered from the members' own records, and the series may have further members that aren't given here. A pair of members is compared in the methods that have both. The methods disagree on it if two put it in opposite orders, each by more than any stated margin, and it's otherwise too close to tell if one is within that margin. Signs are counted likewise. A percentage is null where the mean size is within the margin. Agreement between methods doesn't show that they're right.", "quantities": [{"quantity": "log₁₀ K of exchange, with 12 outer waters", "methods_and_checks": ["Single points in def2-TZVPD and SMD water, with any CCSD(T) in a local approximation (DLPNO) and near its basis limit, on B3LYP-D4's structures and vibrations of the lowest forms that a learned potential proposed, at 25 °C. Any CCSD(T) has ωB97M-V's outer waters. All methods share their arrangements, which scatter by about 6 kJ/mol a solute, so small differences between members may be chance. We found too few measured constants of this sort to check it. As a rough guide, this is the check of our binding constants. Against 553 binding constants that were measured, or follow from measured constants, ωB97M-V's values with 12 outer waters were 2.5 powers of ten off on average (50% of their mean size), with a mean error of +1.8.", "The local approximation can err more for a metal's oxo ions than for other species. On seven such reactions it was within 0.04 eV of canonical CCSD(T) for four, and off by 1.0, 2.2 and 2.3 powers of ten for the rest, the last being for HMnO₄'s pKa with no outer waters, which it puts at −2.0 against the canonical −4.3 (about 50% off)."], "members": [{"member": "q = 0", "note": "[MoOF₃(OH)(H₂O)] + HF ⇌ [MoOF₄(H₂O)] + H₂O. Its record lists a doubt.", "ωB97M-V": -3.4, "PBE0-D3(BJ)": -3.8, "r²SCAN-D4": -4.3, "CCSD(T)": -3.8}, {"member": "q = −2", "note": "[MoO₂F₃(OH)]²⁻ + HF ⇌ [MoO₂F₄]²⁻ + H₂O.", "ωB97M-V": 3.9, "PBE0-D3(BJ)": 2.5, "r²SCAN-D4": 1.9, "CCSD(T)": 3.7}], "agreement": {"margin": 0.5, "all methods": {"on_each_member's_sign": {"agree": 2, "disagree": 0}, "on_each_pair's_order": {"agree": 1, "disagree": 0}}, "PBE0-D3(BJ) against ωB97M-V": {"on_each_member's_sign": {"agree": 2, "disagree": 0}, "on_each_pair's_order": {"agree": 1, "disagree": 0}, "mean_difference": -0.9, "mean_absolute_difference_as_percent_of_the_mean_size": 24.7, "mean_absolute_difference_in_changes_between_members_as_percent_of_their_mean_size": 13.7}, "r²SCAN-D4 against ωB97M-V": {"on_each_member's_sign": {"agree": 2, "disagree": 0}, "on_each_pair's_order": {"agree": 1, "disagree": 0}, "mean_difference": -1.45, "mean_absolute_difference_as_percent_of_the_mean_size": 39.7, "mean_absolute_difference_in_changes_between_members_as_percent_of_their_mean_size": 15.1}, "CCSD(T) against ωB97M-V": {"on_each_member's_sign": {"agree": 2, "disagree": 0}, "on_each_pair's_order": {"agree": 1, "disagree": 0}, "mean_difference": -0.3, "mean_absolute_difference_as_percent_of_the_mean_size": 8.2, "mean_absolute_difference_in_changes_between_members_as_percent_of_their_mean_size": 2.7}}}, {"quantity": "log₁₀ K of exchange, with no outer waters", "methods_and_checks": ["Single points in def2-TZVPD and SMD water, with any CCSD(T) in a local approximation (DLPNO) and near its basis limit, on B3LYP-D4's structures and vibrations of the lowest forms that a learned potential proposed, at 25 °C. Each species' form was chosen by ωB97M-V, allowing for outer waters, and so needn't be its lowest without them, or in another method. We found too few measured constants of this sort to check it. As a rough guide, this is the check of our binding constants. Against 553 binding constants that were measured, or follow from measured constants, ωB97M-V's values with no outer waters were 9.3 powers of ten off on average (185% of their mean size), with a mean error of +9.3.", "The local approximation can err more for a metal's oxo ions than for other species. On seven such reactions it was within 0.04 eV of canonical CCSD(T) for four, and off by 1.0, 2.2 and 2.3 powers of ten for the rest, the last being for HMnO₄'s pKa with no outer waters, which it puts at −2.0 against the canonical −4.3 (about 50% off)."], "members": [{"member": "q = 0", "note": "[MoOF₃(OH)(H₂O)] + HF ⇌ [MoOF₄(H₂O)] + H₂O. Its record lists a doubt.", "ωB97M-V": 1.0, "PBE0-D3(BJ)": 0.5, "r²SCAN-D4": 1.4, "LC-ωPBE-D3(BJ)": 1.7, "CCSD(T)": 0.6}, {"member": "q = −1", "note": "[MoO₂F₃(H₂O)]⁻ + HF ⇌ [MoOF₄(OH)]⁻ + H₂O.", "ωB97M-V": -4.0, "PBE0-D3(BJ)": -3.6, "r²SCAN-D4": -1.5, "LC-ωPBE-D3(BJ)": -3.4}, {"member": "q = −2", "note": "[MoO₂F₃(OH)]²⁻ + HF ⇌ [MoO₂F₄]²⁻ + H₂O.", "ωB97M-V": 8.1, "r²SCAN-D4": 8.4, "LC-ωPBE-D3(BJ)": 8.5}]}, {"quantity": "the product's shortest bond from the centre to that ligand, in Å", "methods_and_checks": ["B3LYP-D4 in C-PCM water, with no outer waters. Each species' form was chosen by ωB97M-V, allowing for outer waters, and so needn't be its lowest without them, or in another method."], "members": [{"member": "q = 0", "note": "In [MoOF₄(H₂O)].", "B3LYP-D4": 1.868}, {"member": "q = −1", "note": "In [MoOF₄(OH)]⁻.", "B3LYP-D4": 1.907}, {"member": "q = −2", "note": "In [MoO₂F₄]²⁻.", "B3LYP-D4": 1.948}]}]}